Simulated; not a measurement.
{"formula": "MgCdSe2", "space_group": "P-4m2", "property": "point defect", "of": {"defect": "Cd vacancy"}, "method": {"name": "r²SCAN+rVV10 supercell at one k-point, searched from several starting structures in PBEsol, corrected for its size, and set against HSE06's band edges", "program": "VASP 6.6.1, with our DFT code for the band edges and the permittivity, and pydefect 0.10.1 for the correction", "known_error": "This sort of defect wasn't checked systematically, but donors' levels deeper than 0.1 eV were 0.4 eV from measured ones on average, and anion vacancies' 0.6 eV, and localised holes were up to 0.8 eV too deep; formation energies were 0.5 eV off for Schottky and Frenkel pairs, nearly all in halides, and a like calculation of neutral oxygen vacancies was 0.8 eV off."}, "notes": ["Charges from +4 to −2 were calculated, in a supercell of 48 atoms whose images lie 11.3 Å apart. There, at one mean-value k-point, away from Γ, VASP relaxed 44 defect structures with PBEsol, and then, with r²SCAN+rVV10, the best at each charge that the defect held. A relaxation stops, often at its first step in the second functional, once it is predicted to gain under 4 meV more in the first or 8 meV in the second, and that gain is counted. One that runs out of steps may have up to 50 meV left. The size correction (after Kumagai and Oba) uses a static permittivity of 7.9 to 8.1 by axis.", "The remaining notes are on the crystal's structure and ground state.", "The gap in r²SCAN+rVV10 is typically 20 to 30% too narrow, by our tests."], "caution": "Some of these results are doubtful; see the notes after them.", "values": {"host_band_gap_eV": 2.49, "stable_charges": [2, -1, -2], "transition_levels": [{"charges": "+2/-1", "above_valence_band_eV": null, "below_conduction_band_eV": null}, {"charges": "-1/-2", "above_valence_band_eV": 1.52, "below_conduction_band_eV": 0.97, "kind": "hole localised at the defect"}], "formation_energy_with_fermi_level_at_valence_band_top_eV": {"+3": 1.69, "+2": 1.4, "0": 2.79, "-1": 3.2, "-2": 4.72}, "formation_energy_with_fermi_level_in_mid_gap_eV": 1.95, "growth_for_these_energies": {"favours_the_defect": "most", "chemical_potentials_from_elements_at_0_K_eV": {"Cd": -1.39}, "in_equilibrium_with": ["the phases into which the crystal would decompose, in its place", "solid CdSe from the Materials Project", "solid MgSe from the Materials Project", "solid MgSe₂ from the Materials Project"]}, "opposite_growth": {"chemical_potentials_from_elements_at_0_K_eV": {"Cd": 0.0}, "in_equilibrium_with": ["the phases into which the crystal would decompose, in its place", "elemental Cd"], "adds_to_formation_energy_eV": 1.39}, "unpaired_electrons": {"+2": 0, "-1": 1, "-2": 0}, "capture_of_a_carrier": {"charge_before": -1, "captures": "electron", "zero_phonon_line_eV": 0.97, "relaxation_energy_eV": 0.52, "mean_phonon_energy_meV": 23, "huang_rhys_factor": 22.4, "classical_barrier_to_nonradiative_capture_eV": 0.1, "emission_peak_if_radiative_eV": 0.45, "emission_width_at_300_K_eV": 0.4}}, "structure": {"cell": {"a": 4.263, "c": 5.982}, "sites": [["Mg", "1a", 0, 0, 0], ["Cd", "1c", 0.5, 0.5, 0.5], ["Se", "2g", 0, 0.5, 0.2389]], "relaxed_in": "r²SCAN+rVV10", "starting_structure": "a calculated one, made by putting other elements into a structure from the Materials Project or the Crystallography Open Database and relaxing it with the learned potential PET-OMat"}, "ground_state": {"method": "r²SCAN+rVV10", "program": "our DFT code", "energy_above_hull_meV_per_atom": 14, "magnetic_order": "none"}, "notes_on_the_results": {"notes": ["Aligned by the mean electrostatic potential, HSE06's valence-band top lies 0.30 eV below r²SCAN+rVV10's, and its conduction-band bottom 0.17 eV above r²SCAN+rVV10's, whose gap is 2.02 eV with the supercell's settings. Unless it is said below, a deep level stays put while those edges move, so its depth changes by that edge's shift.", "The level (+2/−1) isn't settled, since if the localised hole comes out too deep, it comes out too near the valence band. The crossing (+2/−2) doesn't depend on that, and lies 0.83 eV above the valence-band top. At the level (−1/−2) the hole is localised on a single Se (one with 1 Cd and 2 Mg neighbours). Its energy is taken from the orbital that it empties, in the distorted cell with that orbital filled, since r²SCAN would spread it out, and moves with the valence-band top from r²SCAN to HSE06.", "At a charge of −2, its 4 nearest Se (at first 2.64 Å away) move about 0.2 Å inwards. At a charge of +2, one Se atom nearby moves 3.4 Å, into the empty site, and then has 3 Se at 2.54 to 2.60 Å. At a charge of −1 the defect has the localised hole. 75% of its orbital is on one Se. The Se's 2 bonds to Mg, of 2.51 Å, lengthen by 0.10 Å, and its bond to Cd, of 2.58 Å, lengthens by 0.11 Å. The Se moves 0.41 Å relative to those neighbours.", "At a charge of 0 it or the atoms near it can rearrange, but the best such structure that was found misses being stable by 0.19 eV where it comes nearest: its 4 nearest Se (at first 2.64 Å away) move by 0.1 to 0.7 Å inwards, and two Se have formed a bond of 2.42 Å.", "These energies put the crystal 14 meV per atom above its competing phases of other formulas, which is within the functional's error, so it is taken as level with them, which narrows the chemical potentials' range or fixes them.", "At a charge of −1 the defect can capture an electron from the conduction-band bottom, which frees 0.97 eV. The atoms then move, by 5.4 amu^½ Å in mass-weighted distance, and give 0.52 eV to phonons, so the emission peaks at 0.45 eV. Of that relaxation, 0.14 eV is the correction for the cell's size, mostly for the ions' polarisation beyond it. The motion and its forces are only those within the cell. By the forces that set off that motion, the phonons' mean energy is 23 meV, and so the Huang–Rhys factor is 22. That makes the band 0.26 eV wide at half its height in the cold, and 0.40 eV at 300 K. The two states' parabolas cross 0.10 eV up, which is the classical barrier to capture without light. Any error in HSE06's gap passes into these energies. Stiff modes rule the phonons' mean energy, so the Huang–Rhys factor is a lower bound. In our tests in GaN, this method's emission peaks were 0.15 to 0.9 eV too low.", "At a charge of 0 at least one starting structure didn't settle, or rearranged the whole cell, and is left out. At a charge of 0 or above, the vacancy's holes can bond the anions around it in many ways. So further starting structures brought those anions together, or moved one towards the empty site. The most promising new structures, if any, were also relaxed in r²SCAN+rVV10, and count where it finds them clearly lower. A still lower one isn't ruled out.", "These numbers aren't settled, and are only for information. Counted from the valence-band top, the runs put the level (+2/−1) at 0.60 eV.", "With the Fermi level at the valence-band top, the formation energy is 2.43 eV at a charge of +4. By these runs that charge is never stable, and in a larger cell the defect may not keep it.", "With the Fermi level less than 0.14 eV below the conduction-band bottom its energy is below zero, so it would form until it had pushed the Fermi level back.", "At a charge of +2 it has in effect become Se on Cd's site beside a vacancy of Se. No barrier to that change was calculated, so a plain vacancy may persist, with other levels. Only the nearest neighbours are listed, so longer bonds may be left out. HSE06 often makes so wide a gap too narrow, by a few tenths of an eV or, in the widest, by over 2 eV, so levels may lie further from one edge or both than is given, and one just inside the true gap may be missed. The edges' error also passes into the formation energies of charged states, and of those with a shallow or localised carrier."]}, "run_times": {"this_property": ["Our DFT code, r²SCAN single point, 2 runs (4 atoms): 6 s (96 k-points) and 6 s (360 k-points) on 4 vCPUs.", "Our DFT code, r²SCAN single point with band energies, 3 runs (4 atoms): from 7 s (96 k-points, bands at 78 k-points) to 11 s (245 k-points, bands at 4 k-points) on 4 vCPUs, summing to 27 s.", "Our DFT code, HSE06 single point (4 atoms, 108 k-points): 13 s on 16 vCPUs (AMD EPYC).", "Our DFT code, r²SCAN DFPT Γ-point phonons, permittivity and Born charges with their ground state (4 atoms, 150 k-points, further k-points of its own for the field's response): 60 s on 4 vCPUs (AMD EPYC).", "pydefect, finite-size charge corrections, 47 runs: 2 to 5 s each on 4 vCPUs, summing to 1.9 min.", "Its runs, timed or not, include those on the perfect crystal, and any on an element, but not those behind its hull of competing phases."]}}